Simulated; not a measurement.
{"formula": "SiC", "space_group": "F-43m", "property": "point defect", "of": {"defect": "Co on Si's site"}, "method": {"name": "HSE06 supercell at one k-point, with the atoms relaxed from where r²SCAN left them after a search in PBEsol, and corrected for its size, with r²SCAN's changes of energy in a larger supercell of 144 atoms", "program": "VASP 6.6.1, with our DFT code for the band gap and the permittivities, and pydefect 0.10.1 for the correction", "known_error": "Twelve levels of V to Ni in five semiconductors, none an oxide or halide, lay 0.2 eV too near the valence band on average and up to 0.75; those tests had no larger supercell and no relaxation in the hybrid."}, "notes": ["Where Co has a partly filled d or f shell, its levels are less sure, since its starting structures and spins are r²SCAN's, and a hybrid too can misplace such a shell.", "Only the nearest neighbours are listed, so longer bonds may be left out.", "The remaining notes are on the crystal's structure and ground state.", "The gap in r²SCAN is typically 20 to 30% too narrow, by our tests."], "caution": "Some of these results are doubtful; see the notes after them.", "structure": {"cell": {"a": 4.356}, "sites": [["Si", "4a", 0, 0, 0], ["C", "4c", 0.25, 0.25, 0.25]], "relaxed_in": "r²SCAN", "starting_structure": "a measured one from the Crystallography Open Database"}, "values": {"host_band_gap_eV": 2.23, "stable_charges": [1, 0, -1, -2], "transition_levels": [{"charges": "+1/0", "above_valence_band_eV": 1.02, "below_conduction_band_eV": 1.21}, {"charges": "0/-1", "above_valence_band_eV": 1.4, "below_conduction_band_eV": 0.83}, {"charges": "-1/-2", "above_valence_band_eV": 1.89, "below_conduction_band_eV": 0.34}], "capture_of_a_carrier": {"charge_before": 1, "captures": "electron", "zero_phonon_line_eV": 1.21, "relaxation_energy_eV": 0.41, "mean_phonon_energy_meV": 84, "huang_rhys_factor": 4.9, "classical_barrier_to_nonradiative_capture_eV": 0.39, "emission_peak_if_radiative_eV": 0.8, "emission_width_at_300_K_eV": 0.45}}, "ground_state": {"method": "r²SCAN", "program": "our DFT code", "energy_above_hull_meV_per_atom": 0, "magnetic_order": "none"}, "notes_on_the_results": {"notes": ["Charges from +1 to −3 were calculated, in a supercell of 72 atoms whose images lie 9.7 Å apart. There, at one mean-value k-point, away from Γ, VASP relaxed 20 defect structures with PBEsol, and then, with r²SCAN, the best at each charge that the defect held. A relaxation stops, often at its first step in the second functional, once it is predicted to gain under 4 meV more in the first or 8 meV in the second, and that gain is counted. One that runs out of steps may have up to 50 meV left. The size correction (after Kumagai and Oba) uses a static permittivity of 9.8.", "VASP then relaxed the perfect cell and five of the defect's structures in HSE06, on the same lattice. The perfect cell's atoms hardly moved. The valence-band top is the perfect cell's highest level, moved by r²SCAN's step from its k-point to the true top, and the gap of 2.2 eV is HSE06's by our DFT code.", "With r²SCAN, VASP also relaxed the states that are stable or nearly so in a larger supercell, of 144 atoms whose images lie 12.7 Å apart, and corrected them likewise. That changed their energies by −0.08 eV at +1, +0.01 eV at 0, 0.00 eV at −1 and −0.04 eV at −2. HSE06 wasn't run in that cell, and its energies at those charges are given the same changes.", "As the Fermi level rises through the gap, the defect's charge goes from +1 to 0, then −1, then −2. (+1/0) lies 1.02 eV above the valence-band top and 1.21 eV below the conduction-band bottom. (0/−1) lies 1.40 eV above the valence-band top and 0.83 eV below the conduction-band bottom. (−1/−2) lies 1.89 eV above the valence-band top and 0.34 eV below the conduction-band bottom.", "Counting from the valence-band top, the study from r²SCAN's energies, in the same gap, has (+1/0) at 1.42 eV; (0/−1) at 1.84 eV.", "At a charge of −1, with two unpaired electrons and 86% of the atoms' spin on one Co, it has 4 C at 1.99 Å, where Si had 4 C at 1.89 Å. At a charge of −2, with three unpaired electrons and 93% of the atoms' spin on one Co, it has 4 C at 2.02 Å, where Si had 4 C at 1.89 Å. At a charge of 0, with one unpaired electron and 77% of the atoms' spin on one Co, it has 4 C at 1.93 Å, where Si had 4 C at 1.89 Å. At a charge of +1, it has 4 C at 1.87 Å, where Si had 4 C at 1.89 Å.", "In HSE06 some of the charge is in a band at a charge of −3, so that state is left out.", "The defect's own relaxation in HSE06 gained 0.00 eV at +1, 0.01 eV at 0, 0.03 eV at −1 and 0.02 eV at −2.", "At a charge of +1 the defect can capture an electron from the conduction-band bottom, which frees 1.21 eV. The atoms then move, by 0.8 amu^½ Å in mass-weighted distance, and give 0.41 eV to phonons, so the emission peaks at 0.80 eV. Of that relaxation, 0.11 eV is the correction for the cell's size, mostly for the ions' polarisation beyond it. The motion and its forces are only those within the cell. By the forces that set off that motion, the phonons' mean energy is 84 meV, and so the Huang–Rhys factor is 4.9. That makes the band 0.44 eV wide at half its height in the cold, and 0.45 eV at 300 K. The two states' parabolas cross 0.39 eV up, which is the classical barrier to capture without light. Any error in HSE06's gap passes into these energies. Stiff modes rule the phonons' mean energy, so the Huang–Rhys factor is a lower bound. This isn't the light of a transition within Co's own d or f shells, which wasn't calculated. In our one test, HSE06 put the emission of C in GaN 0.6 eV too low.", "The remaining notes are on the crystal's structure and ground state.", "One structure of this formula that might lie lower, SiC (space group R3m, with 98 atoms in its primitive cell), went uncalculated, so the energy above the hull may be too low."]}, "run_times": {"this_property": ["Our DFT code, r²SCAN single point (2 atoms, 432 k-points): 3 s on 4 vCPUs (AMD EPYC).", "Our DFT code, HSE06 single point with band energies (2 atoms, 432 k-points, bands at 1 k-point): 4 s on 16 vCPUs (AMD EPYC).", "Our DFT code, r²SCAN single point with band energies (2 atoms, 10×10×10 k-mesh, bands at 4 k-points): 3 s on 4 vCPUs (AMD EPYC).", "Our DFT code, r²SCAN DFPT Γ-point phonons, permittivity and Born charges with their ground state (2 atoms, 432 k-points, 432-point k-mesh for the density and further k-points of its own for the field's response): 5 s on 4 vCPUs (AMD EPYC).", "pydefect, finite-size charge corrections, 32 runs: 2 to 4 s each on 4 vCPUs, summing to 80 s.", "Its runs, timed or not, include those on the perfect crystal, and the semilocal search for the defect's structures."]}}